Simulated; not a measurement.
{"formula": "LaV2Al20", "space_group": "Fd-3m", "property": "relaxed structure and ground state", "method": {"name": "PBE+D3", "program": "dft", "in_general": "The crystal is relaxed with density functional theory in a plane-wave PAW code, using PBE+D3, with spin. That is PBE, a GGA functional, with the D3(BJ) correction for dispersion forces. DFT starts from a learned potential's guess (PET-MAD or PET-OMat) where that lies near the starting structure, and from the starting structure too where the guess goes far. A few collinear magnetic orders are tried wherever a moment survives, and the relaxation keeps the starting symmetry unless such an order lowers it. All this is at 0 K, for perfectly ordered crystals, without zero-point energy, spin–orbit coupling or a Hubbard U."}, "values": {"volume_Å3_per_atom": 16.23, "density_g_per_cm3": 3.47, "formation_energy_eV_per_atom": -0.209, "band_gap_eV": 0.0, "magnetic_order": "none"}, "structure": {"origin_choice": 2, "cell": {"a": 14.401}, "sites": [["La", "8a", 0.125, 0.125, 0.125], ["V", "16d", 0.5, 0.5, 0.5], ["Al", "16c", 0, 0, 0], ["Al", "48f", 0.4873, 0.125, 0.125], ["Al", "96g", 0.0587, 0.0587, 0.3263]], "relaxed_in": "PBE+D3", "starting_structure": "a measured one from the Crystallography Open Database", "before_relaxation": {"space_group": "Fd-3m", "origin_choice": 2, "cell": {"a": 14.623}, "sites": [["La", "8a", 0.125, 0.125, 0.125], ["V", "16d", 0.5, 0.5, 0.5], ["Al", "16c", 0, 0, 0], ["Al", "48f", 0.4871, 0.125, 0.125], ["Al", "96g", 0.0586, 0.0586, 0.3264]]}}, "measured": ["Measured at 293 K: a = 14.623 Å (Kangas et al., Journal of Solid State Chemistry, 2012; COD 1562867). The relaxed volume is 4.5% smaller. In the measured cell, the relaxed fractional coordinates put every atom within 0.01 Å of its measured place."], "notes_on_the_results": {"notes": ["Relaxed LaV₂Al₂₀: space group Fd-3m, 46 atoms in the primitive cell, 16.23 Å³ per atom, 3.47 g/cm³", "Neighbours: La has 16 Al (4 at 3.12 and 12 at 3.20 Å). V has 12 Al (6 at 2.55 and 6 at 2.77 Å) [icosahedron]. Al1 has 12 Al at 3.08 Å and 2 La at 3.12 Å. Al2 has 2 V at 2.55 Å and 10 Al (2 at 2.68, 4 at 2.81 and 4 at 2.82 Å). Al3 has 10 Al at 2.68 to 3.08 Å, 1 V at 2.77 Å and 1 La at 3.20 Å.", "Formation energy: −0.209 eV per atom, from double hcp La (space group P6_3/mmc), bcc V (space group Im-3m) and fcc Al (space group Fm-3m).", "Magnetism: no moments. No lower state came from starting with parallel or opposed spins.", "Band gap (PBE+D3): none, so it is a metal. The density of states at the Fermi level, averaged over about 0.1 eV, is 0.36 per eV per atom."]}, "run_times": {"this_calculation": ["The learned potential PET-OMat, first guess at the structure, which DFT may not use (46 atoms): 14 s on 4 vCPUs (AMD EPYC).", "PBE+D3 single point, 2 runs (46 atoms): 8 s (4×4×4 k-mesh, light settings) and 18 s (16 k-points, spin-polarised) on 4 vCPUs (AMD EPYC).", "PBE+D3 single point, 5 runs: from 6 s to 31 s (both of those: 46 atoms, 4×4×4 k-mesh, spin-polarised, light settings) on 16 vCPUs, summing to 84 s.", "PBE+D3 relaxation (46 atoms, 4×4×4 k-mesh, 4 steps): 13 s on 16 vCPUs (AMD EPYC).", "PBE+D3 single point with band energies (46 atoms, 4×4×4 k-mesh, bands at 32 k-points): 26 s on 16 vCPUs (AMD EPYC).", "s-dftd3, D3 dispersion energies at several volumes (46 atoms): 1 s on 4 vCPUs (AMD EPYC).", "Together these used 36 vCPU-minutes."]}}